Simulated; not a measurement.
{"formula": "GdNi5Si3", "space_group": "Pnma", "property": "Bader charges", "method": {"name": "r²SCAN, with Bader's analysis of the density", "program": "our DFT code", "known_error": "In our tests on over 100 crystals, our DFT code's and VASP's mean charges of an element differed by 0.01 e in the median, and by about 0.3 e at most, in perchlorates, where our DFT code's match a calculation with all the electrons."}, "notes": ["Sites are numbered by element in the order of the structure's list, and are given only where an element's atoms differ by 0.05 e or more.", "A Bader charge is not an oxidation state: in a salt it's usually smaller, and in an alloy it also counts how the atoms share the space.", "Our own script averages the atoms' charges, and gives any maximum of the density on a bond between two like atoms of a non-metal or metalloid to those atoms.", "Electrons between the atoms, as in an electride, count as an atom's unless the density has a maximum there.", "The remaining notes are on the crystal's structure and ground state.", "r²SCAN can choose the wrong magnetic order in a metal."], "caution": "The crystal's structure or ground state is in some doubt; see the notes after the results.", "values": {"mean_charges_e": {"Gd": 1.57, "Ni": -0.4, "Si": 0.14}, "charges_of_unlike_sites_e": {"Ni1": -0.48, "Ni2": -0.25, "Ni3": -0.56, "Ni4": -0.38, "Ni5": -0.31, "Si1": 0.11, "Si2": 0.18, "Si3": 0.12}, "mean_basin_volumes_Å3": {"Gd": 15.5, "Ni": 12.4, "Si": 12.8}}, "structure": {"cell": {"a": 18.652, "b": 3.78, "c": 6.581}, "sites": [["Gd", "4c", 0.1436, 0.25, 0.1233], ["Ni", "4c", 0.0157, 0.25, 0.3872], ["Ni", "4c", 0.1152, 0.25, 0.6448], ["Ni", "4c", 0.293, 0.25, 0.9306], ["Ni", "4c", 0.3009, 0.25, 0.3132], ["Ni", "4c", 0.4946, 0.25, 0.6359], ["Si", "4c", 0.2368, 0.25, 0.6211], ["Si", "4c", 0.4138, 0.25, 0.9236], ["Si", "4c", 0.427, 0.25, 0.3423]], "relaxed_in": "r²SCAN", "starting_structure": "a calculated one from the Open Quantum Materials Database"}, "ground_state": {"method": "r²SCAN", "program": "our DFT code", "energy_above_hull_meV_per_atom": 0, "magnetic_order": "antiferromagnetic", "kind_of_order_is_decided_in_this_method": false}, "notes_on_the_results": {"notes": ["The remaining notes are on the crystal's structure and ground state.", "The magnetic order is undecided, since the lowest states are too close to rank with confidence."]}, "run_times": {"this_property": ["Our DFT code, r²SCAN single point with Bader charges (36 atoms, 200 k-points, spin-polarised): 6.8 min on 16 vCPUs (AMD EPYC)."]}}